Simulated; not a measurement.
{"formula": "In3AsTe3", "space_group": "Cm", "property": "quasiparticle band gap", "method": {"name": "G₀W₀ from HSE06, without phonons or spin–orbit coupling, but for the values that name the coupling", "program": "dft", "known_error": "In our tests on six crystals whose gaps in r²SCAN are too narrow to start from, G₀W₀ from HSE06 without spin–orbit coupling was 0.1 to 0.5 eV wider than the measured gap."}, "notes": ["For the gap with spin–orbit coupling, each band edge is moved as the coupling moves it in r²SCAN.", "The DFT code gives the quasiparticle levels, and our own scripts extrapolate them in plane waves and k-points and interpolate them onto a denser mesh of k-points.", "Coordinates of k are in the reciprocal axes of the conventional cell.", "The remaining notes are on the crystal's structure and ground state.", "The ground state's two gaps alone don't show whether spin–orbit coupling has inverted the bands."], "caution": "Some of these results are doubtful; see the notes after them.", "values": {"band_gap_eV": 0.73, "gap_type": "direct, or nearly so", "valence_top_at": "Γ", "conduction_bottom_at": "Γ", "least_direct_gap_eV": 0.73, "numerical_error_eV": 0.07, "quasiparticle_weight_at_valence_top": 0.75, "quasiparticle_weight_at_conduction_bottom": 0.78, "gap_between_the_same_states_in_HSE06_eV": 0.45, "gap_between_the_same_states_with_bare_exchange_eV": 5.2, "band_gap_with_spin_orbit_eV": 0.69, "least_direct_gap_with_spin_orbit_eV": 0.69}, "structure": {"cell": {"a": 14.467, "b": 4.343, "c": 7.574, "beta": 99.51}, "sites": [["In", "2a", 0, 0, 0], ["In", "2a", 0.2426, 0, 0.774], ["In", "2a", 0.4942, 0, 0.5207], ["As", "2a", 0.4293, 0, 0.8245], ["Te", "2a", 0.1902, 0, 0.1027], ["Te", "2a", 0.6894, 0, 0.5347], ["Te", "2a", 0.9116, 0, 0.3126]], "relaxed_in": "r²SCAN+rVV10", "starting_structure": "a calculated one, made by putting other elements into a structure from the Materials Project or the Crystallography Open Database and relaxing it with the learned potential PET-OMat"}, "ground_state": {"method": "r²SCAN+rVV10", "program": "dft", "energy_above_hull_meV_per_atom": 9, "band_gap_eV": 0.11, "band_gap_with_spin_orbit_eV": 0.06, "magnetic_order": "none"}, "notes_on_the_results": {"notes": ["Other k-points, in another valley or along a flat band, lie so near an edge in energy that whether the gap is direct is too close to tell. Taken at face value, the valence band is 0.02 eV lower at a point near k = (0.58, 0, −0.12) than at Γ.", "On 72 k-points, with the screening and the empty bands cut off at 100 eV, G₀W₀'s gap is an unconverged 0.70 eV. Extrapolating the mesh, from 30 and 72 points, changes that by +0.05 eV. Extrapolating the basis, by runs with harder PAW files and cutoffs of up to 260 eV on a coarser mesh, and by a remainder that is fitted to higher cutoffs in small cells, changes it by −0.01 eV. The numerical error is about ±0.07 eV, mostly from the basis.", "With the coupling, r²SCAN's least direct gap is 0.08 eV. Its bands are taken not to be inverted, since the states on the gap's two sides don't exchange their weights on the elements."]}, "run_times": {"this_property": ["G₀W₀@HSE06 quasiparticle energies with their ground state, 4 runs (7 atoms): from 22 s (4 k-points, 636 bands, 105 eV screening cutoff) to 78 s (4 k-points, 2,297 bands, 260 eV screening cutoff) on 16 vCPUs (AMD EPYC), summing to 3.3 min.", "G₀W₀@HSE06 quasiparticle energies with their ground state (7 atoms, 72 k-points, 584 bands, 100 eV screening cutoff): 56 s on 60 vCPUs (AMD EPYC).", "G₀W₀@HSE06 quasiparticle energies with their ground state (7 atoms, 4 k-points, 584 bands, 100 eV screening cutoff): 27 s on 4 vCPUs (AMD EPYC).", "r²SCAN+rVV10 single point with band energies, 2 runs (7 atoms, 96 k-points): 13 s (bands at 28 k-points) and 15 s (bands at 2 k-points) on 4 vCPUs (AMD EPYC).", "r²SCAN single point, 2 runs (7 atoms): 5 s (48 k-points) and 30 s (160 k-points) on 4 vCPUs.", "r²SCAN single point with band energies, 3 runs (7 atoms, 96 k-points): from 11 s (bands at 5 k-points) to 34 s (bands at 141 k-points) on 4 vCPUs, summing to 72 s.", "r²SCAN+SOC single point with band energies, 2 runs (7 atoms, 72 k-points): 16 s (bands at 9 k-points) and 18 s (with a search for the band edges over many further k-points) on 16 vCPUs (AMD EPYC).", "r²SCAN single point with band energies, 2 runs (7 atoms): 8 s (72 k-points, bands at 9 k-points) and 10 s (96 k-points, bands at 2 k-points) on 4 vCPUs (AMD EPYC).", "Together these used 2.2 vCPU-hours."]}}